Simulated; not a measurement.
{"formula": "C15H15NO3", "space_group": "P2_1", "property": "refractive index and optical absorption", "method": {"name": "r²SCAN+rVV10 by independent particles, moved to HSE06's gap, without excitons, local fields, phonons or spin–orbit coupling", "program": "dft", "known_error": "In our tests on three crystals of molecules or rare-gas atoms the refractive index was 6 to 9% too high, partly because their relaxed cells are denser than the measured ones."}, "notes": ["Local fields, which are strong in a molecule or a molecular ion, would lower the index most along its bonds, and can halve the birefringence, though they hardly changed a carbonate's.", "The onsets rest on HSE06's gap, which is too narrow in such crystals, and leave out excitons, which lower a real edge and so take back much of that error, or reverse it. In our two tests, that gap lay 0.3 and 0.4 eV above the measured edge of absorption.", "Coordinates of k are in the reciprocal axes of the conventional cell.", "The remaining notes are on the crystal's structure and ground state.", "In a crystal of molecules, the gap in r²SCAN+rVV10 was typically 35 to 45% narrower than by G₀W₀ in our tests."], "structure": {"cell": {"a": 8.108, "b": 5.946, "c": 12.734, "beta": 98.41}, "sites": [["C", "2a", 0.042, 0, 0.2039], ["C", "2a", 0.0294, 0.6996, 0.838], ["C", "2a", 0.0732, 0.3702, 0.1327], ["C", "2a", 0.1147, 0.0149, 0.6028], ["C", "2a", 0.1584, 0.0482, 0.4922], ["C", "2a", 0.2139, 0.9691, 0.216], ["C", "2a", 0.2162, 0.7254, 0.8509], ["C", "2a", 0.2446, 0.3394, 0.1444], ["C", "2a", 0.2466, 0.874, 0.6648], ["C", "2a", 0.2906, 0.6606, 0.609], ["C", "2a", 0.3151, 0.1384, 0.1855], ["C", "2a", 0.2961, 0.8307, 0.9568], ["C", "2a", 0.3377, 0.0771, 0.8257], ["C", "2a", 0.3474, 0.0123, 0.5032], ["C", "2a", 0.3915, 0.8663, 0.601], ["H", "2a", 0.019, 0.5275, 0.1007], ["H", "2a", 0.0368, 0.3676, 0.7723], ["H", "2a", 0.0904, 0.9228, 0.4395], ["H", "2a", 0.1186, 0.2133, 0.4611], ["H", "2a", 0.2046, 0.6066, 0.5403], ["H", "2a", 0.21, 0.8431, 0.0146], ["H", "2a", 0.2681, 0.8119, 0.2476], ["H", "2a", 0.2715, 0.5611, 0.8399], ["H", "2a", 0.3237, 0.4719, 0.1209], ["H", "2a", 0.3428, 0.5276, 0.6619], ["H", "2a", 0.3857, 0.9378, 0.4322], ["H", "2a", 0.4091, 0.7424, 0.9912], ["H", "2a", 0.4114, 0.1733, 0.517], ["H", "2a", 0.4482, 0.1105, 0.192], ["H", "2a", 0.4836, 0.3718, 0.3551], ["O", "2a", -0.0043, 0.0949, 0.6375], ["O", "2a", 0.3436, 0.0574, 0.9318], ["O", "2a", 0.386, 0.244, 0.7841], ["N", "2a", 0.2732, 0.887, 0.7768]], "relaxed_in": "r²SCAN+rVV10", "starting_structure": "a measured one from the Crystallography Open Database"}, "values": {"refractive_index_at_long_wavelengths": 1.67, "electronic_permittivity": 2.8, "refractive_index_at_589_nm": 1.7, "refractive_index_at_589_nm_by_polarisation": {"nearly perpendicular to the ab plane": 1.62, "along b": 1.73, "at 5° from a": 1.75}, "birefringence_at_long_wavelengths": 0.113, "birefringence_at_589_nm": 0.127, "abbe_number": 38, "onset_of_direct_absorption_at_1_per_μm_eV": 5.14, "onset_above_band_gap_eV": 0.03, "onset_of_direct_absorption_at_10_per_μm_eV": 5.8, "direct_absorption_at_589_nm_per_μm": 0, "efficiency_of_an_ideal_solar_cell_0.5_μm_thick_by_direct_absorption_percent": 0.0}, "ground_state": {"method": "r²SCAN+rVV10", "program": "dft", "energy_above_hull_meV_per_atom": 204, "magnetic_order": "none"}, "notes_on_the_results": {"notes": ["Every transition is moved up by 1.15 eV, which makes the least direct gap 5.14 eV, as in HSE06. The band gap in HSE06 is 5.12 eV, and without phonons nothing is absorbed between the two.", "The transition across r²SCAN+rVV10's least direct gap, at a point near k = (0.1, 0, 0.18), is weak: its Kane energy 2|p|²/m is 0.03 eV, as a mean over polarisations. The first transition at that point whose mean Kane energy is 1 eV or more lies 1.16 eV higher.", "The polarisations' onsets lie close together: their spread, from where one reaches 1 per μm to where all do, is 0.03 eV.", "Up to 12 eV, the mean ε₂, smoothed by 0.1 eV, has peaks of 5.1 at 6.5 eV, 2.1 at 7.0 eV and 1.7 at 8.8 eV.", "The remaining notes are on the crystal's structure and ground state.", "Its volume ends 5% smaller than in the measured structure from which it began. The calculation leaves out thermal and zero-point expansion."]}, "run_times": {"this_property": ["HSE06 single point with band energies (68 atoms, 12 k-points, bands at 9 k-points): 1.7 min on 16 vCPUs (Intel Xeon).", "r²SCAN+rVV10 single point with independent-particle optics (68 atoms, 32 k-points, 16-point k-mesh for the optics, 252 bands, k·p interpolation between the k-points): 86 s on 16 vCPUs (Intel Xeon).", "r²SCAN+rVV10 single point with independent-particle optics (68 atoms, 32 k-points, 1 k-point for the optics, 99 empty bands): 33 s on 16 vCPUs (AMD EPYC).", "Together these used 59 vCPU-minutes."]}}